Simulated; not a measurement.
{"formula": "CrPS4", "space_group": "C2/m", "property": "refractive index and optical absorption", "method": {"name": "r²SCAN+rVV10 by independent particles, moved to HSE06's gap, without excitons, local fields, phonons or spin–orbit coupling", "program": "dft", "known_error": "We have no test on magnets, and in our tests on 54 other crystals with direct gaps over 1.2 eV, it missed the refractive index measured below the gap by 3% on average."}, "notes": ["HSE06 can open a false gap in a magnetic chalcogenide, pnictide or intermetallic compound of V, Cr, Fe, Co or Ni that is really a metal, or make a real gap far too wide: in one of our tests three times the measured one.", "The onsets share the error of HSE06's gap. In our tests on 44 magnetic insulators of 3d metals, HSE06 missed the measured gap, mostly an edge of absorption, by 0.7 eV on average, and was usually too wide.", "The remaining notes are on the crystal's structure and ground state.", "A crystal with this formula and space group has been made, but this one began from another, predicted structure, and needn't have the same arrangement of atoms.", "r²SCAN+rVV10 can choose the wrong magnetic order, or give one to a crystal that really has none."], "caution": "Some of these results are doubtful; see the notes after them.", "values": {"refractive_index_at_long_wavelengths": 3.2, "electronic_permittivity": 10.2, "refractive_index_at_589_nm": 3.74, "refractive_index_at_589_nm_by_polarisation": {"nearly perpendicular to the bc plane": 2.91, "at 5° from b": 3.91, "at 6° from c": 4.28}, "birefringence_at_long_wavelengths": 0.683, "birefringence_at_589_nm": 1.375, "abbe_number": null, "onset_of_direct_absorption_at_1_per_μm_eV": 0.85, "onset_above_band_gap_eV": 0.13, "onset_of_direct_absorption_at_10_per_μm_eV": 2.17, "direct_absorption_at_589_nm_per_μm": 8.5, "efficiency_of_an_ideal_solar_cell_0.5_μm_thick_by_direct_absorption_percent": 20.2}, "structure": {"cell": {"a": 12.654, "b": 3.284, "c": 5.821, "beta": 115.23}, "sites": [["Cr", "2a", 0, 0, 0], ["P", "2d", 0, 0.5, 0.5], ["S", "4i", 0.1145, 0, 0.7699], ["S", "4i", 0.3872, 0, 0.7042]], "relaxed_in": "r²SCAN+rVV10", "starting_structure": "a calculated one from the Alexandria database"}, "ground_state": {"method": "r²SCAN+rVV10", "program": "dft", "energy_above_hull_meV_per_atom": 100, "magnetic_order": "antiferromagnetic"}, "notes_on_the_results": {"notes": ["Every transition is moved up by 0.42 eV, which makes the least direct gap 0.71 eV, as in HSE06. That is also its band gap.", "The transition across r²SCAN+rVV10's least direct gap is weak: its Kane energy 2|p|²/m is 0.09 eV, as a mean over polarisations. No transition at that point up to 3.0 eV higher has a mean Kane energy of 1 eV.", "Some polarisation reaches 1 per μm at 0.74 eV, and at 1.23 eV all of them do, a spread of 0.49 eV. The first polarisation lies at 35° from b and the last nearly perpendicular to the bc plane, 83° apart.", "Up to 8 eV, the mean ε₂, smoothed by 0.1 eV, has peaks of 1.3 at 1.2 eV, 8.7 at 2.8 eV and 12 at 5.9 eV.", "Light of 589 nm lies above the direct gap, so the index there is the real part of a complex one, which we haven't tested and which can change fast with the wavelength. The mean index doesn't rise from 656 nm to 486, where it is 3.62 and 3.46, so it has no Abbe number.", "Sunlight (AM1.5G) offers 59.9 mA/cm² above the band gap of 0.71 eV, of which a film 500 nm thick on a mirror, with no reflection at its front, absorbs 50.7. With only the radiative loss of a perfect absorber with that gap, a film's efficiency would be 20.2%. That is as uncertain as the absorption near the edge.", "The shift exceeds the gap that it corrects, so the strength of the absorption near the edge is uncertain. Where that absorption is strong, the index is uncertain too, even at long wavelengths. In a magnet one shift for all transitions is crude, and those within an ion's own shell, which colour many such crystals, are missing. Local fields would lower the index and the absorption most for light polarised perpendicular to its layers. In our tests on four layered semiconductors, that index less the one within the layers was 0.2 to 0.6 too high, so a large birefringence may be half the real one, and a small one many times too small or of the wrong sign.", "The remaining notes are on the crystal's structure and ground state.", "The crystal lies 100 meV per atom above another structure of this formula, in space group C2/m too but 11% larger in volume.", "Calculated moments can open a gap as narrow as this crystal's in one that is really a metal, as r²SCAN's do in TaSe₂, though a real gap may also be wider."]}, "run_times": {"this_property": ["HSE06 single point with band energies, 3 runs (12 atoms, 36 k-points, spin-polarised): from 23 s to 42 s (both of those: bands at 5 k-points) on 16 vCPUs, summing to 89 s.", "PBEsol+U single point, 6 runs (12 atoms, 3×3×3 k-mesh, spin-polarised): 8 to 18 s each on 4 vCPUs, summing to 77 s.", "PBEsol+U search for the lowest filling of the orbitals (12 atoms, 3×3×3 k-mesh, spin-polarised, light settings): 10 s on 4 vCPUs (AMD EPYC).", "r²SCAN+rVV10 single point with independent-particle optics (12 atoms, 6×6×6 k-mesh, 97 bands, k·p interpolation between the k-points, spin-polarised): 41 s on 16 vCPUs (AMD EPYC).", "r²SCAN+rVV10 single point with independent-particle optics (12 atoms, 6×6×6 k-mesh, 1 k-point for the optics, 25 empty bands, spin-polarised): 40 s on 16 vCPUs (Intel Xeon).", "Together these used 51 vCPU-minutes."]}}